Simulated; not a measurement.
{"material": "amorphous SiO₂/largely crystalline HfO₂ with an oxide layer of 75% Dy and 25% B", "family": "dipole layers between amorphous silica and largely crystalline hafnia", "design": {"dopant": "Dy", "codopant": "B", "share": 25}, "added_cations_1e14_per_cm2": {"B": 1.81, "Dy": 5.44}, "method": "Learned potentials made this structure. NEP89 quenched the two films, and PET-MAD relaxed them, and then, with every mass set to 25 u, melted the middle of the stack at 5000 K, held it at 3200 K for 4.5 ps, cooled it to 1400 K in 9 ps and then to 100 K, and relaxed it. r²SCAN in our DFT code at 500 eV (PAW, Γ point, dipole correction) then relaxed it for up to 12 steps, towards 0.12 eV/Å. Atoms tagged 0 stayed where the potentials put them, and those tagged 2 moved as one body. The undoped stacks' and crystalline oxides' values were calculated beforehand in our DFT code, with the same PAW files. A threshold shift is the vacuum step of a blank, which is the same stack with a layer of HfO₂, less this stack's. The learned potential is poor for open 4f shells, so it melted Y in place of Dy, and only the DFT relaxation tells the two apart. There Dy is trivalent, with its 4f electrons held in the core, so their levels are left out of the gap.", "check_against_measurements": "This method missed its check: for six elements, differences between mean shifts were 0.32 V off, where 0.25 was allowed and predicting no change gives 0.44. That supports a large change's direction, and not its size. The other quantities are unchecked. No measured shift was compared for B. Measured with Dy alone, in other stacks: about −0.25 V from a 1 nm cap, of which an unknown share reached the interface (Van Elshocht et al., Journal of Vacuum Science and Technology B 27, 209, 2009).", "limits": "There is no silicon channel, gate metal or fixed charge, and the layer was put at the interface by hand. The potentials have no explicit long-range electrostatics. PET-MAD's energies favour large dipoles more than r²SCAN's do, so it probably exaggerates differences between layers. The slab's free faces can set its gap. The melt's height is fixed by an assumed volume for each oxide, which the added thickness mostly repeats.", "note": "This is one small glass. Its step scatters from glass to glass by 0.6 to 1.2 V, depending on the layer, so only the mean of many is a prediction. A state's shares are as our DFT code divides it among the atoms, and another division would give other shares.", "caution": "Some of these results are doubtful; see the notes after them.", "zero_of_the_shifts": "The blank only adds HfO₂ to HfO₂, which should shift nothing, yet its vacuum step lies 0.26 ± 0.05 V from that of the stack with no layer, for an unknown cause. So the zero of these shifts is unsure by about that much, and those from the blank were mostly more negative than the measured ones. This layer's mean shift is negative from the blank and positive from the stack with no layer, so the calculation doesn't show which way it moves a threshold.", "threshold_shift_of_all_cells_V": {"mean": -0.259, "standard_error": 0.069, "cells": 128, "mean_from_the_stack_with_no_layer": 0.006}, "r2SCAN": {"vacuum_step_hafnia_less_silica_eV": -0.775, "slab_gap_eV": 4.366, "highest_filled_state_shares": {"O": 0.95, "Si": 0.0, "Hf": 0.04, "Dy": 0.01, "B": 0.0}, "lowest_empty_state_shares": {"O": 0.53, "Si": 0.05, "Hf": 0.31, "Dy": 0.11, "B": 0.01}, "threshold_shift_V": -1.086, "largest_force_left_eV_per_angstrom": 0.298, "dopants": {"B": {"effective_coordination_number": 2.97, "oxygen_bond_angstrom": 1.37, "share_of_its_oxygens_on_Si": 0.33, "share_of_its_oxygens_on_Hf": 0.5}, "Dy": {"effective_coordination_number": 5.14, "oxygen_bond_angstrom": 2.264, "share_of_its_oxygens_on_Si": 0.46, "share_of_its_oxygens_on_Hf": 0.58}}, "Si_O_Si_bridges": 41, "oxygens_on_one_Si": 14, "O_O_bonds": 0}, "structure_from_the_learned_potentials": {"cell_angstrom": [10.5, 10.5, 29.0], "elements": "O O O O Si O Si O O O O O Si O O Si Si Si O Si Si O O O Si O Si O O Si O O O Si O O O O O Si Si O O Si O O O O O Si Si O O O O O O Si Si O Si O O O Si Si O O Si O O Si O Hf Hf O O O O O O O O O O O O Hf O O Hf Hf O O O Hf Hf O O Hf O Hf Hf O Hf Hf Hf Hf O O Hf O Hf O O O O O O O O O O Hf O O O O Hf Hf Hf Hf O O O O Hf O Hf O O Hf O O O Dy Dy O O Dy O O Dy O O B B O O Dy O O O Dy", "tags": "01001111001000010100011011110001001000001110110010001011111100011010110121211222221112211222122211121112112111222212111121112122211212222221211111111111111111111111", "positions_angstrom": [[7.958, 3.794, 7.602], [6.171, 8.327, 9.948], [5.118, 6.359, 5.302], [9.864, 5.05, 6.051], [2.937, 9.594, 9.58], [0.806, 2.784, 9.722], [2.981, 4.157, 11.101], [4.365, 7.242, 12.862], [9.252, 0.925, 7.754], [0.346, 1.408, 5.621], [4.533, 4.307, 11.622], [6.62, 9.999, 7.616], [1.799, 3.466, 8.565], [5.679, 4.941, 7.391], [5.818, 0.955, 5.443], [9.987, 5.935, 14.505], [1.825, 1.175, 6.298], [3.226, 8.308, 12.425], [1.164, 7.209, 6.509], [4.845, 2.131, 5.994], [5.746, 4.946, 5.758], [6.215, 3.748, 9.616], [6.912, 2.914, 11.824], [1.703, 10.051, 6.304], [0.852, 1.298, 10.424], [3.308, 9.698, 13.191], [6.963, 7.269, 10.907], [8.251, 0.609, 12.591], [5.318, 7.782, 7.632], [0.31, 5.913, 7.083], [3.46, 8.271, 5.957], [1.915, 2.037, 14.056], [8.858, 8.914, 8.783], [5.643, 9.071, 8.565], [1.752, 7.638, 12.656], [2.117, 8.838, 8.382], [7.311, 4.863, 5.293], [4.976, 3.59, 5.242], [1.847, 2.175, 7.586], [2.095, 8.552, 6.784], [9.498, 7.495, 9.388], [8.33, 5.833, 14.772], [7.63, 0.77, 9.998], [9.296, 1.217, 6.124], [10.25, 7.221, 15.482], [3.081, 3.883, 9.486], [4.357, 10.012, 8.883], [9.771, 6.56, 8.108], [8.27, 6.797, 10.142], [6.4, 3.652, 8.075], [5.002, 7.804, 6.032], [8.697, 2.614, 5.548], [0.224, 7.318, 10.484], [8.28, 0.032, 5.575], [10.178, 0.287, 10.035], [7.124, 7.894, 12.389], [1.909, 5.344, 11.375], [8.874, 0.082, 9.11], [7.201, 1.236, 11.57], [10.267, 6.064, 12.882], [6.719, 10.214, 5.979], [3.318, 1.574, 5.72], [5.481, 2.404, 7.504], [6.964, 0.534, 17.097], [8.445, 0.302, 16.456], [8.514, 4.124, 6.106], [2.229, 0.474, 10.084], [6.064, 8.851, 5.354], [6.076, 4.124, 11.129], [6.532, 5.685, 11.425], [1.253, 4.799, 7.815], [0.888, 6.59, 11.815], [6.315, 2.477, 21.934], [6.24, 9.233, 19.255], [7.78, 2.474, 23.327], [6.222, 2.468, 18.809], [10.498, 4.547, 20.09], [1.062, 5.977, 21.938], [1.062, 9.481, 21.934], [1.065, 2.48, 21.944], [9.038, 9.49, 21.737], [3.826, 7.731, 23.693], [7.644, 0.165, 19.708], [8.797, 1.608, 15.592], [5.241, 0.04, 15.148], [6.632, 4.222, 23.756], [3.789, 9.491, 21.738], [0.64, 1.177, 18.41], [9.547, 0.005, 17.636], [3.824, 4.229, 23.704], [5.202, 7.725, 22.228], [7.784, 5.974, 23.326], [9.333, 2.539, 18.39], [1.387, 7.73, 23.746], [9.04, 2.478, 21.745], [5.196, 0.727, 22.226], [6.414, 4.553, 18.321], [6.55, 8.323, 17.482], [0.367, 5.718, 18.176], [10.446, 0.73, 22.229], [4.936, 0.529, 20.13], [4.878, 8.794, 16.266], [3.084, 9.593, 19.563], [6.637, 7.725, 23.752], [3.782, 6.096, 19.581], [5.626, 1.968, 16.525], [7.785, 9.479, 23.323], [4.174, 2.333, 19.553], [10.155, 0.717, 20.145], [0.965, 2.468, 16.933], [2.534, 5.977, 23.323], [6.312, 9.476, 21.938], [2.533, 2.478, 23.332], [9.072, 4.229, 23.7], [4.413, 9.672, 18.078], [1.38, 0.727, 23.756], [2.448, 1.175, 19.479], [7.797, 4.386, 19.799], [2.29, 4.698, 19.234], [3.948, 2.542, 17.529], [9.071, 0.726, 23.702], [10.347, 7.695, 20.18], [4.896, 4.242, 20.08], [9.075, 6.173, 19.455], [6.629, 0.727, 23.752], [3.174, 7.903, 16.202], [3.822, 0.73, 23.7], [1.384, 4.231, 23.758], [10.449, 7.73, 22.225], [8.088, 2.212, 19.811], [8.173, 7.456, 16.344], [10.448, 4.226, 22.232], [2.547, 7.627, 19.165], [9.039, 5.98, 21.741], [9.076, 7.731, 23.694], [3.792, 5.975, 21.74], [2.533, 9.482, 23.322], [3.789, 2.482, 21.746], [5.196, 4.223, 22.232], [9.411, 7.941, 17.876], [6.313, 5.973, 21.941], [9.312, 9.326, 19.503], [4.951, 7.884, 20.129], [4.931, 5.832, 18.009], [1.35, 9.72, 18.368], [4.101, 1.109, 13.455], [6.074, 6.297, 13.63], [6.801, 3.585, 16.538], [5.786, 0.592, 12.118], [1.209, 7.719, 17.276], [4.488, 2.692, 14.972], [7.756, 7.952, 19.813], [2.448, 3.32, 15.756], [0.283, 4.627, 15.103], [2.64, 2.842, 12.01], [1.631, 2.177, 12.751], [0.948, 4.948, 19.177], [3.24, 8.581, 10.786], [8.362, 9.445, 15.516], [9.268, 3.497, 16.397], [6.308, 7.789, 15.078], [7.994, 5.769, 17.643], [0.684, 1.54, 12.034], [7.043, 9.728, 13.688]]}, "structure_after_r2SCAN": {"cell_angstrom": [10.5, 10.5, 29.0], "elements": "O O O O Si O Si O O O O O Si O O Si Si Si O Si Si O O O Si O Si O O Si O O O Si O O O O O Si Si O O Si O O O O O Si Si O O O O O O Si Si O Si O O O Si Si O O Si O O Si O Hf Hf O O O O O O O O O O O O Hf O O Hf Hf O O O Hf Hf O O Hf O Hf Hf O Hf Hf Hf Hf O O Hf O Hf O O O O O O O O O O Hf O O O O Hf Hf Hf Hf O O O O Hf O Hf O O Hf O O O Dy Dy O O Dy O O Dy O O B B O O Dy O O O Dy", "tags": "01001111001000010100011011110001001000001110110010001011111100011010110121211222221112211222122211121112112111222212111121112122211212222221211111111111111111111111", "positions_angstrom": [[7.958, 3.794, 7.602], [6.232, 8.344, 9.926], [5.118, 6.359, 5.302], [9.864, 5.05, 6.051], [2.963, 9.551, 9.586], [0.806, 2.74, 9.693], [2.948, 4.355, 11.071], [4.314, 6.953, 12.842], [9.252, 0.925, 7.754], [0.346, 1.408, 5.621], [4.502, 4.266, 11.567], [6.62, 9.999, 7.616], [1.799, 3.466, 8.565], [5.679, 4.941, 7.391], [5.818, 0.955, 5.443], [9.949, 6.498, 14.198], [1.825, 1.175, 6.298], [3.456, 8.233, 12.387], [1.164, 7.209, 6.509], [4.845, 2.131, 5.994], [5.746, 4.946, 5.758], [6.164, 3.782, 9.6], [7.026, 3.078, 11.762], [1.703, 10.051, 6.304], [0.843, 1.255, 10.389], [4.016, 9.55, 13.125], [7.002, 7.294, 10.932], [8.034, 0.639, 12.423], [5.318, 7.782, 7.632], [0.31, 5.913, 7.083], [3.46, 8.271, 5.957], [1.765, 2.13, 14.014], [8.858, 8.914, 8.783], [5.643, 9.071, 8.565], [1.852, 7.932, 12.59], [2.117, 8.838, 8.382], [7.311, 4.863, 5.293], [4.976, 3.59, 5.242], [1.847, 2.175, 7.586], [2.095, 8.552, 6.784], [9.531, 7.541, 9.367], [8.381, 6.043, 14.476], [7.611, 0.894, 9.866], [9.296, 1.217, 6.124], [9.99, 7.868, 15.078], [3.045, 3.937, 9.487], [4.357, 10.012, 8.883], [9.771, 6.56, 8.108], [8.379, 6.856, 10.251], [6.4, 3.652, 8.075], [5.002, 7.804, 6.032], [8.697, 2.614, 5.548], [0.374, 7.581, 10.301], [8.28, 0.032, 5.575], [10.158, 0.261, 10.014], [7.06, 7.946, 12.391], [1.995, 5.656, 11.254], [8.847, 0.089, 9.09], [7.123, 1.422, 11.405], [10.232, 6.523, 12.592], [6.719, 10.214, 5.979], [3.318, 1.574, 5.72], [5.481, 2.404, 7.504], [6.937, 1.604, 16.409], [8.354, 1.093, 15.815], [8.514, 4.124, 6.106], [2.236, 0.412, 10.136], [6.064, 8.851, 5.354], [6.06, 4.204, 11.108], [6.492, 5.75, 11.409], [1.253, 4.799, 7.815], [0.996, 6.921, 11.666], [6.021, 3.29, 21.448], [5.965, 10.031, 18.851], [7.486, 3.288, 22.84], [5.95, 3.305, 18.209], [10.204, 5.31, 19.628], [0.768, 6.79, 21.451], [0.768, 10.295, 21.448], [0.771, 3.293, 21.458], [8.744, 10.303, 21.25], [3.532, 8.544, 23.207], [7.365, 0.994, 19.153], [8.922, 2.334, 14.964], [4.986, 0.584, 14.943], [6.338, 5.036, 23.27], [3.495, 10.304, 21.251], [0.386, 1.939, 17.946], [9.354, 0.774, 17.093], [3.53, 5.042, 23.217], [4.908, 8.538, 21.741], [7.491, 6.787, 22.839], [9.082, 3.329, 17.895], [1.093, 8.543, 23.26], [8.746, 3.291, 21.258], [4.902, 1.54, 21.74], [6.091, 5.409, 17.801], [6.397, 9.273, 17.066], [0.027, 6.495, 17.727], [10.152, 1.543, 21.742], [4.674, 1.357, 19.63], [4.598, 9.318, 15.912], [2.81, 10.38, 19.116], [6.344, 8.538, 23.266], [3.482, 6.906, 19.12], [5.4, 2.77, 16.033], [7.491, 10.292, 22.837], [3.892, 3.139, 19.043], [9.876, 1.527, 19.659], [0.771, 3.263, 16.535], [2.24, 6.79, 22.837], [6.018, 10.29, 21.451], [2.239, 3.292, 22.845], [8.778, 5.042, 23.214], [4.148, 10.356, 17.65], [1.087, 1.54, 23.269], [2.198, 1.977, 18.989], [7.482, 5.159, 19.299], [1.987, 5.521, 18.757], [3.666, 3.329, 17.006], [8.778, 1.54, 23.215], [10.065, 8.499, 19.707], [4.612, 5.058, 19.551], [8.769, 6.972, 19.028], [6.335, 1.54, 23.266], [2.814, 8.606, 15.844], [3.529, 1.543, 23.213], [1.09, 5.044, 23.272], [10.156, 8.543, 21.738], [7.816, 3.046, 19.293], [7.987, 8.259, 15.98], [10.154, 5.04, 21.746], [2.238, 8.419, 18.776], [8.745, 6.793, 21.254], [8.783, 8.544, 23.207], [3.498, 6.788, 21.254], [2.24, 10.295, 22.835], [3.496, 3.295, 21.259], [4.903, 5.037, 21.745], [9.161, 8.755, 17.466], [6.019, 6.786, 21.455], [9.028, 10.146, 19.032], [4.66, 8.66, 19.673], [4.664, 6.771, 17.53], [1.088, 10.494, 17.944], [3.927, 1.33, 13.21], [6.134, 6.271, 13.8], [6.244, 4.622, 15.863], [5.6, 0.952, 11.81], [0.922, 8.483, 16.908], [4.319, 3.176, 14.381], [7.486, 8.755, 19.39], [2.283, 3.907, 15.255], [0.426, 5.319, 14.795], [2.319, 3.208, 12.039], [1.455, 2.327, 12.722], [0.641, 5.732, 18.709], [3.389, 8.518, 10.741], [8.082, 10.142, 15.058], [9.258, 4.184, 15.892], [6.113, 8.12, 14.887], [7.652, 6.628, 17.246], [0.692, 1.481, 11.995], [6.568, 9.892, 13.328]]}, "notes_on_the_results": {"known_limit": "Where our DFT code holds a lanthanide's 4f shell in the core, it uses pslibrary's PAW files with an added f projector. That projector was set by agreement with VASP, so a repeat in VASP isn't wholly independent. "}, "run_times": ["melt and quench of 2 cells with the learned potential PET-MAD, 64 runs (164 atoms): 3,274 to 5,510 s each on 4 vCPUs (AMD EPYC).", "r²SCAN relaxation in our DFT code, 128 runs (164 atoms): 138 to 979 s each on 16 vCPUs (AMD EPYC, Intel Xeon).", "HSE06 single point in our DFT code, 4 runs (164 atoms): 504 to 807 s each on 16 vCPUs (AMD EPYC)."]}